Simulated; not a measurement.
{"formula": "ZnMoO4", "space_group": "P-1", "property": "relaxed structure and ground state", "method": {"name": "RPBE", "program": "dft", "in_general": "The crystal is relaxed with density functional theory in a plane-wave PAW code, using RPBE, a GGA functional, with spin. DFT starts from a learned potential's guess (PET-MAD or PET-OMat) where that lies near the starting structure, and from the starting structure too where the guess goes far. A few collinear magnetic orders are tried wherever a moment survives, and the relaxation keeps the starting symmetry unless such an order lowers it. All this is at 0 K, for perfectly ordered crystals, without zero-point energy, spin–orbit coupling, a Hubbard U or long-range dispersion forces."}, "structure": {"cell": {"a": 7.159, "b": 8.644, "c": 10.208, "alpha": 99.92, "beta": 105.58, "gamma": 102.48}, "sites": [["Zn", "2i", 0.0325, 0.1264, 0.2843], ["Zn", "2i", 0.2501, 0.6887, 0.9096], ["Zn", "2i", 0.4649, 0.2694, 0.5324], ["Mo", "2i", 0.0163, 0.2728, 0.6293], ["Mo", "2i", 0.2991, 0.4104, 0.1555], ["Mo", "2i", 0.5009, 0.0269, 0.2429], ["O", "2i", 0.0235, 0.1111, 0.7171], ["O", "2i", 0.0589, 0.2744, 0.1495], ["O", "2i", 0.1386, 0.2499, 0.4931], ["O", "2i", 0.1353, 0.4629, 0.7511], ["O", "2i", 0.2377, 0.7377, 0.4532], ["O", "2i", 0.2444, 0.5542, 0.0596], ["O", "2i", 0.266, 0.8543, 0.7719], ["O", "2i", 0.3419, 0.9079, 0.0788], ["O", "2i", 0.3646, 0.1512, 0.325], ["O", "2i", 0.4465, 0.3021, 0.0837], ["O", "2i", 0.4408, 0.5147, 0.3331], ["O", "2i", 0.4352, 0.106, 0.6521]], "relaxed_in": "RPBE", "starting_structure": "a measured one from the Crystallography Open Database", "before_relaxation": {"space_group": "P-1", "cell": {"a": 6.965, "b": 8.373, "c": 9.625, "alpha": 96.3, "beta": 106.72, "gamma": 103.28}, "sites": [["Zn", "2i", 0.0323, 0.113, 0.2862], ["Zn", "2i", 0.2508, 0.6946, 0.9094], ["Zn", "2i", 0.4647, 0.3057, 0.5114], ["Mo", "2i", 0.0208, 0.2957, 0.6251], ["Mo", "2i", 0.3001, 0.3964, 0.1591], ["Mo", "2i", 0.4952, 0.0115, 0.2441], ["O", "2i", 0.0212, 0.1272, 0.7172], ["O", "2i", 0.0493, 0.2668, 0.1416], ["O", "2i", 0.1441, 0.2685, 0.4857], ["O", "2i", 0.1484, 0.4838, 0.7513], ["O", "2i", 0.2336, 0.6991, 0.4607], ["O", "2i", 0.2532, 0.5624, 0.0738], ["O", "2i", 0.2637, 0.867, 0.7635], ["O", "2i", 0.3414, 0.906, 0.0712], ["O", "2i", 0.3506, 0.1395, 0.317], ["O", "2i", 0.4404, 0.29, 0.0732], ["O", "2i", 0.442, 0.479, 0.3491], ["O", "2i", 0.4504, 0.13, 0.6447]]}}, "values": {"volume_Å3_per_atom": 16.0, "density_g_per_cm3": 3.9, "formation_energy_eV_per_atom": -1.744, "band_gap_eV": 3.6, "least_direct_gap_eV": 3.63, "magnetic_order": "none"}, "measured": ["Measured at an unlisted temperature: a = 6.965 Å, b = 8.373 Å, c = 9.625 Å, α = 96.30°, β = 106.72° and γ = 103.28° (Abrahams, Journal of Chemical Physics 46, 2052, 1967; COD 1528282). The relaxed volume is 12.1% larger. In the measured cell, the relaxed fractional coordinates put every atom within 0.39 Å of its measured place."], "notes_on_the_results": {"notes": ["Relaxed ZnMoO₄: space group P-1, 36 atoms in the primitive cell, 16.00 Å³ per atom, 3.90 g/cm³", "Neighbours: Zn1 and Zn3 have 5 O at 1.97 to 2.26 Å. Zn2 has 6 O at 2.08 to 2.24 Å [ZnO₆ octahedron, angles 76 to 103°]. Mo1, Mo2 and Mo3 have 4 O at 1.74 to 1.84 Å [MoO₄ tetrahedron, angles 107 to 114°]. O1, O4, O5, O6, O8, O10, O11 and O12 have 1 Mo at 1.74 to 1.79 Å and 1 Zn at 1.97 to 2.18 Å (Mo–O–Zn 143 to 173°). O2, O3, O7 and O9 have 1 Mo at 1.82 to 1.84 Å and 2 Zn at 2.04 to 2.26 Å. The shortest Zn–Zn distance is 3.25 Å and Zn–Mo 3.42 Å.", "Formation energy: −1.744 eV per atom, from hcp Zn (space group P6_3/mmc), bcc Mo (space group Im-3m) and O₂ molecules.", "Magnetism: no moments survive from a start with parallel spins.", "Band gap (RPBE): 3.60 eV, indirect, from a point near k = (−0.33, 0.49, 0.27) to the zone-boundary point k = (0, 0.5, 0). The least direct gap is 3.63 eV, at a point near k = (−0.08, 0.5, 0.01). Here k is in the reciprocal axes of the conventional cell."]}, "run_times": {"this_calculation": ["The learned potential PET-MAD, first guess at the structure, which DFT may not use (36 atoms): 12 s on 4 vCPUs (AMD EPYC).", "RPBE single point, 2 runs (36 atoms): 9 s (24 k-points, spin-polarised) and 14 s (80 k-points) on 16 vCPUs (AMD EPYC).", "RPBE relaxation, 2 runs (36 atoms): 14 s (18 k-points, 2 steps) and 23 s (24 k-points, 8 steps) on 16 vCPUs (Intel Xeon).", "RPBE single point with band energies, 3 runs (36 atoms, 18 k-points): from 12 s (bands at 31 k-points) to 22 s (bands at 77 k-points) on 16 vCPUs, summing to 52 s.", "Together these used 31 vCPU-minutes."]}}